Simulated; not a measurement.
{"formula": "GdTa3O9", "space_group": "P-1", "property": "effective masses", "method": {"name": "r²SCAN without spin–orbit coupling or phonons, as the bare bands' conductivity masses, averaged over each edge's carriers at 300 K", "program": "The DFT code and BoltzTraP2 26.3.1", "known_error": "We have no test on magnets or on bands as narrow as its holes', whose masses depend strongly on the functional, and whose real carriers often hop as small polarons."}, "notes": ["A carrier's mass is the harmonic mean over directions.", "The distance to the next band is the least at one k-point, among the states within 0.1 eV of the edge.", "Spin–orbit coupling on its heavy atoms can change the masses markedly.", "The moments are held in their order, which a real crystal may have lost at 300 K. Another order, even of nearly the same energy, can halve or double a heavy mass.", "The calculated cell is nearly 3 copies of a smaller one. That folds the bands, so the next band can be the same one, brought from another wavevector.", "The remaining notes are on the crystal's structure and ground state.", "In a wide-gap oxide of Ti, V, Nb, Ta, Mo or W, the gap in r²SCAN is typically 0 to 15% below the measured edge of absorption, by our tests.", "r²SCAN can choose the wrong magnetic order, or give one to a crystal that really has none."], "caution": "The crystal's structure or ground state is in some doubt; see the notes after the results.", "structure": {"cell": {"a": 5.456, "b": 9.475, "c": 13.514, "alpha": 89.17, "beta": 90.29, "gamma": 89.99}, "sites": [["Gd", "2i", 0.2519, 0.0828, 0.4196], ["Gd", "2i", 0.2545, 0.4196, 0.0784], ["Ta", "2i", 0.2478, 0.4197, 0.3312], ["Ta", "2i", 0.245, 0.0796, 0.1698], ["Ta", "2i", 0.2529, 0.0899, 0.6701], ["Ta", "2i", 0.2554, 0.731, 0.4993], ["Ta", "2i", 0.2564, 0.7684, -0.0001], ["Ta", "2i", 0.249, 0.4111, 0.829], ["O", "2i", 0.0224, 0.6269, 0.0701], ["O", "2i", 0.0229, 0.876, 0.4309], ["O", "2i", 0.0354, 0.2067, 0.0886], ["O", "2i", -0.0204, 0.0311, 0.2647], ["O", "2i", 0.0373, 0.2978, 0.4152], ["O", "2i", -0.0124, 0.4633, 0.2315], ["O", "2i", 0.3252, 0.9254, 0.5732], ["O", "2i", 0.1853, 0.5868, 0.4087], ["O", "2i", 0.1868, 0.9176, 0.0858], ["O", "2i", 0.1925, 0.2537, 0.7471], ["O", "2i", 0.3227, 0.5712, 0.931], ["O", "2i", 0.3024, 0.243, 0.257], ["O", "2i", 0.5288, 0.1441, 0.0928], ["O", "2i", 0.4577, 0.5167, 0.2312], ["O", "2i", 0.4517, -0.0278, 0.2661], ["O", "2i", 0.5351, 0.3661, 0.4104], ["O", "2i", 0.4584, 0.3042, 0.9269], ["O", "2i", 0.5436, 0.8056, 0.4302]], "relaxed_in": "r²SCAN", "starting_structure": "a calculated one from the Materials Project"}, "values": {"electron_mass_mₑ": 0.68, "electron_masses_by_direction_mₑ": {"at 3° from [1−11]": 0.46, "at 15° from a": 0.49, "at 21° from [011]": 5.6}, "electron_density_of_states_mass_mₑ": 0.96, "effective_density_of_conduction_states_at_300_K_per_cm3": 2.4e+19, "distance_to_the_next_conduction_band_of_its_spin_eV": 0.02, "hole_mass_mₑ": 5.2, "hole_masses_by_direction_mₑ": {"at 16° from [110]": 3.4, "at 5° from [10−1]": 6.0, "at 31° from the normal to the bc plane": 8.7}, "hole_density_of_states_mass_mₑ": 4.5, "effective_density_of_valence_states_at_300_K_per_cm3": 2.4e+20, "distance_to_the_next_valence_band_of_its_spin_eV": 0.02}, "ground_state": {"method": "r²SCAN", "program": "dft", "energy_above_hull_meV_per_atom": 25, "magnetic_order": "antiferromagnetic", "kind_of_order_is_decided_in_this_method": false}, "notes_on_the_results": {"notes": ["The remaining notes are on the crystal's structure and ground state.", "The crystal's relaxation moved far from the starting structure.", "The crystal lies 25 meV per atom above another structure of this formula, one from the Materials Project in space group P2_1/m.", "The magnetic order is undecided, since the lowest states are too close to rank with confidence."]}, "run_times": {"this_property": ["r²SCAN single point with band energies, 10 runs (52 atoms, 60 k-points, spin-polarised): from 2.7 min (bands at 50 k-points) to 14 min (bands at 160 k-points) on 16 vCPUs, summing to 73 min.", "BoltzTraP2, band interpolation and Boltzmann transport (52 atoms, 30 bands, 607 irreducible k-points): 54 s on 4 vCPUs (AMD EPYC).", "Together these used 20 vCPU-hours."]}}